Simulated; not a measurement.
{"formula": "Mo4GaSnC2", "space_group": "P-6m2", "property": "optical response and colour of a metal", "method": {"name": "r²SCAN", "program": "dft", "known_error": "In our tests on 21 metals, its reflectance near 633 nm missed the measured one by 4 percentage points in the median, but by 19 to 28 in copper, TiN and AuAl₂, and in an earlier test by 38 in VN."}, "notes": ["The spectrum is that of independent particles, without local fields or spin–orbit coupling. The free electrons' damping isn't calculated, but taken as 0.1 eV. The transitions between bands are smeared by 0.1 eV, and their lifetimes, which would smooth peaks and dips, are left out.", "A reflectance is a flat surface's at normal incidence, and the colour is that of its mirror reflection in daylight. They and ε are means over polarisations. The film is free-standing and has that mean ε, and the sunlight is AM1.5G. The sphere is far smaller than the wavelength, and a value for a range is a mean over photon energy.", "The lowest plasmon is taken as the first energy at which ε₁ rises through zero with an ε₂ under 2, or under 5 if that zero is sharp. The strongest peak of energy loss can lie far higher. Over 8 eV ε₁ often grazes zero, so the plasmon can be many eV wide, and another zero could have counted. Its energy hasn't been tested against measurement.", "The remaining notes are on the crystal's structure and ground state.", "r²SCAN puts grey tin, the reference for Sn, about 0.1 eV per atom too far below white tin, the metal (against the real difference in Mehl et al., arXiv:2010.07168). So a metal's formation energy can be about 0.1 eV too high for each Sn atom, as our fit to measured intermetallics also finds, with a wide scatter. That changes its energy above the hull only where elemental Sn is a competing phase."], "values": {"unscreened_plasma_energy_of_free_electrons_eV": 4.78, "least_unscreened_plasma_energy_over_polarisations_eV": 3.42, "polarisation_of_plasmon_and_onset": "across c", "lowest_plasmon_eV": 19.48, "interband_onset_eV": null, "reflectance_percent": {"450 nm": 48, "550 nm": 46, "633 nm": 61, "650 nm": 63}, "permittivity_at_633_nm": {"ε1": -5.8, "ε2": 20}, "interband_ε2": {"0.5 eV": 52, "0.75 eV": 50, "1 eV": 36, "1.25 eV": 28, "1.5 eV": 31, "2 eV": 18, "3 eV": 15, "5 eV": 12}, "plasmonic_quality_−ε1/ε2_at_633_nm": 0.3, "colour_CIELAB": {"L*": 76, "a*": 9, "b*": 3, "C*": 10}, "sunlight_absorbed_by_an_opaque_piece_percent": 41, "daylight_through_a_10_nm_film_percent": 28, "width_of_hyperbolic_range_eV": 0.0, "absorption_of_a_small_sphere_in_water_um2_per_um3": {"400 to 700 nm": 14, "700 to 1350 nm": 4.5}, "mean_interband_ε2_from_800_to_2500_nm": 37}, "structure": {"cell": {"a": 3.141, "c": 13.111}, "sites": [["Mo", "2g", 0, 0, 0.3243], ["Mo", "2h", "1/3", "2/3", 0.1552], ["Ga", "1a", 0, 0, 0], ["Sn", "1d", "1/3", "2/3", 0.5], ["C", "2i", "2/3", "1/3", 0.2414]], "relaxed_in": "r²SCAN", "starting_structure": "a calculated one from the Open Quantum Materials Database"}, "ground_state": {"method": "r²SCAN", "program": "dft", "energy_above_hull_meV_per_atom": 110, "magnetic_order": "none"}, "notes_on_the_results": {"notes": ["The free electrons' plasma energy is 4.78 eV (5.3 across c and 3.4 along c). The plasmon is given for light polarised across c, where the crystal conducts best. That polarisation's ε₁ first rises through zero at 1.49 eV, but with an ε₂ of 25 that is too damped to count as a plasmon. The lowest zero that is sharp, or has little loss, is the plasmon at 19.48 eV.", "Up to 8 eV, the mean ε₂ of the transitions between bands has a local peak of 14 at 6.0 eV. For light polarised across c, the ε₂ of the transitions between bands is already over 1 at 0.3 eV, the lowest energy that is looked at, so no onset is given. A clear window, in which it stays under 1 just above the plasmon, is looked for only where the plasmon lies under 5 eV.", "Between 0.5 and 5 eV, a small sphere of it in water absorbs with its most prominent peak at 2.20 eV, where its cross-section for each volume is 17 μm² per μm³ and ε is 0.02 + 10i for the polarisation that absorbs most. By 5 eV that cross-section has risen further, to 35. The sphere's plasmon needs ε₁ near −3.5 and a small ε₂.", "From 2.20 eV to 3.17 eV, ε₁ is negative for one polarisation and positive for another, and that is the widest of several such stretches. But to count as hyperbolic it has to be larger in size than ε₂ in both, and no such range is 0.05 eV wide. Within that stretch it comes nearest at 3.04 eV, where ε is 5.3 + 15i across c and −3.2 + 14i along c."]}, "run_times": {"this_property": ["r²SCAN single point with independent-particle optics (8 atoms, 784 k-points, 104 bands, k·p interpolation between the k-points): 2.2 min on 4 vCPUs (Intel Xeon)."]}}